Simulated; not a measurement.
{"capacitor": "A film of polar (Pca2₁) Hf₀.₅Zr₀.₅O₂ (001), 8 cation planes thick, at the polar bulk's lattice, between Rh(001) electrodes", "model": "It's a periodic stack at 0 K, which starts as one domain with abrupt, coherent interfaces, though the search may move their outermost anions. One slab of the electrode joins the film's top to the next image's bottom, which shorts the capacitor. The cell's area is 26.4 Å², each plane has 2 of the film's cations, and the electrodes are strained onto it. The alloy is one ordered arrangement, with the same composition in every layer, so its gap can differ from a random alloy's. Unless a change is named, the film starts stoichiometric, with each face ending in half of a plane of O, one for each outermost cation. Polarisation is counted from the cubic fluorite's, with every O kept between its two planes of cations.", "method": "Plane-wave PAW DFT in VASP 6.6.1 at 520 eV, with 6 irreducible k-points, Gaussian smearing of 0.15 eV and no spin. For each face the learned potential PET-MAD proposed structures, from a basin-hopping search of the registry and the outermost atoms' places, at one orientation of the electrode. Where it found several low ones, they were ranked by three DFT steps each, in a film of 6 cation planes whose middle was held as in the bulk. The whole stack's atoms and its third cell vector were then relaxed in r²SCAN+rVV10, with PET-MAD proposing the steps. Every other method is a single point on that structure. A barrier is the distance from the Fermi level to the film's band edge, extrapolated to its outermost cations along the straight line of the electrostatic potential at its middle's atoms, whose slope is the field. In a polar (001) fluorite that line is fitted with a tail from each face, which falls to 31% a plane, so its field is the one that the middle would have without the faces' distortions. r²SCAN+rVV10's edges are those of a crystal that repeats the film's middle, on a Γ-centred mesh and without spin–orbit coupling. Each other method's edges are those, moved by its difference from r²SCAN+rVV10 in the bulk. r²SCAN+rVV10, PBEsol, LDA and RPBE, whose gaps are too small, are each self-consistent in the whole stack, as is TASK, whose gap is wider. The values with HSE06's edges keep r²SCAN+rVV10's potential and Fermi level in the stack. The polarisation is the Berry phase of the crystal that repeats the middle, and the displacement field adds the electrons' response to the film's field, by PBEsol's optical permittivity. A layer's offset is null where it lacks a fifth or more of the bulk's anions. A contact is a pair within 1.2 times the sum of its covalent radii, and isn't a bond where anions lie between two metals.", "known_errors": "These ideal interfaces miss our marks against measured ones, which are rough, oxidised and full of defects. Our 52 barriers with HSE06's edges are a mean of 0.6 eV (28%) off, counting three that we couldn't calculate as wholly wrong, and their changes between electrodes 0.47 eV (94%), with 71% of signs right. In GaN the Fermi level always came out too near the valence band, by up to 1.2 eV. In our own tests, HSE06 in the whole stack differed from its edges alone by a mean of 0.15 eV, and by up to 0.7 (25%). An electrode twice as thick moved two stacks' barriers by up to 0.07 eV (3%), and Quantum ESPRESSO matched VASP's PBEsol barriers to a mean of 0.01 eV (under 1%). The barriers' changes on switching also miss our mark. Eight are a mean of 0.7 eV (130%) from measured ones, which is worse than guessing no change. SrRuO₃'s screening length on BaTiO₃ is 2.1 and 3.4 times two measured ones. An electrode twice as thick moved two stacks' changes by 0.05 eV (14 and 10%). Faces of nearly the same energy can have very different barriers, and the search can miss a lower one. Between HfO₂, Hf₀.₅Zr₀.₅O₂ and ZrO₂ on one electrode, beyond the usual shift between those films, 30% of the barriers differed by over 0.25 eV (14% of their mean), and the worst by 2.5 eV, which can reverse the change on switching. So such a difference may come from the face that was found, and not from the film or electrode.", "numerical_checks": "The relaxation took 5 DFT points, and left a largest force of 0.019 eV/Å. With the faces' tails fitted, r²SCAN+rVV10's voltage across the film, as the top's barrier less the bottom's, is 0.68 V, where a plain line gives 0.39. A single point with spin ended with no moment over 0.05 µB. A finer k-mesh moves PBEsol's barriers by up to 0.015 eV (0.4% of its gap), and the voltage across the film from 0.652 to 0.652 V (by 0%).", "doubts": ["The electrode is strained by up to 6.2%.", "Some of these results are doubtful; see the notes after them."], "the_film's_bulk": {"lattice": "stress-free", "atoms_in_its_cell": 12, "that_cell's_r²SCAN+rVV10_edges_A": [5.245, 5.035, 5.057], "angles_deg": [90.0, 90.0, 90.0], "gaps_eV": {"r²SCAN+rVV10": 4.59, "PBEsol": 4.03, "LDA": 3.97, "RPBE": 4.14, "TASK": 5.33, "HSE06": 5.75}, "the_polar_phase's_r²SCAN+rVV10_polarisation_across_the_film_uC_per_cm2": 54.7, "its_PBEsol_optical_permittivity": 5.22}, "the_electrodes": {"crystal": "fcc Rh", "face": "Rh(001)", "r²SCAN+rVV10_bulk_a_b_c_A": [3.795, 3.795, 3.795], "principal_strains_to_fit_the_film_percent": [-2.3, -6.2], "atomic_planes": 5, "atoms_in_its_first_plane": {"Rh": 4}}, "on_switching": {"about": "The downward state is the upward one inverted. Each polarity has its own lowest interfaces, so these include any change in their bonding or registry, which a real electrode may not follow. The effective screening length is ε₀ times the barrier's change over the displacement field's, and is negative where that bonding outweighs the imperfect screening.", "either_electrode": {"electron_barrier_with_the_polarisation_pointing_away_less_towards_it_eV": {"r²SCAN+rVV10": -0.68, "PBEsol": -0.65, "LDA": -0.65, "RPBE": -0.65, "TASK": -0.73, "the_methods_agree_in_sign": "yes", "PBEsol_on_a_finer_k-mesh": -0.65}, "r²SCAN+rVV10_effective_screening_length_A": -0.048}}, "polarised_upwards": {"outcome": "It stays polar, with 112% of the bulk's polarisation across its middle.", "between_the_outermost_cation_planes_A": 17.54, "barriers_at_the_bottom_and_top_eV": {"HSE06's edges on r²SCAN+rVV10's line-up": {"for_electrons": [2.57, 3.25], "for_holes": [3.2, 2.52]}, "r²SCAN+rVV10": {"for_electrons": [2.15, 2.82], "for_holes": [2.46, 1.78]}, "PBEsol": {"for_electrons": [1.86, 2.51], "for_holes": [2.18, 1.53]}, "LDA": {"for_electrons": [1.81, 2.46], "for_holes": [2.18, 1.53]}, "RPBE": {"for_electrons": [1.92, 2.57], "for_holes": [2.23, 1.58]}, "TASK": {"for_electrons": [2.54, 3.27], "for_holes": [2.8, 2.07]}, "PBEsol_on_a_finer_k-mesh": {"for_electrons": [1.84, 2.5], "for_holes": [2.2, 1.54]}}, "upward_field_in_the_film_MV_per_cm": {"r²SCAN+rVV10": 3.8, "PBEsol": 3.7, "LDA": 3.7, "RPBE": 3.7, "TASK": 4.1}, "r²SCAN+rVV10_in_the_middle": {"upward_polarisation_of_its_structure_at_no_field_uC_per_cm2": 61.0, "upward_displacement_field_uC_per_cm2": 62.8, "strain_across_the_film_percent": -0.3}, "r²SCAN+rVV10_cation_planes_from_the_bottom": {"height_A": [0.0, 2.51, 5.04, 7.56, 10.09, 12.6, 15.1, 17.54], "cations'_offset_above_their_layer's_anions_A": [null, 0.31, 0.32, 0.32, 0.32, 0.33, 0.34, null], "that_offset_in_the_bulk_A": [0.29, 0.29, 0.29, 0.29, 0.29, 0.29, 0.29, 0.29], "states_at_the_Fermi_level_per_eV_and_cation": [0.046, 0.0023, 0.00016, 1.5e-05, 4e-05, 0.0005, 0.0062, 0.097], "cations'_mean_Bader_charge_e": [2.57, 2.67, 2.67, 2.67, 2.67, 2.67, 2.67, 2.43]}, "r²SCAN+rVV10_interfaces": {"bottom": {"outermost_cations_to_the_electrode's_first_plane_A": 2.83, "that_plane's_buckling_A": 0.07, "outermost_non-metals'_heights_beyond_those_cations_A": {"O": [1.23, 1.26]}, "contacts_from_the_film_to_the_electrode": [{"pair": "O–Rh", "per_nm2": 15.1, "shortest_and_mean_A": [2.09, 2.11]}, {"pair": "Zr–Rh", "per_nm2": 11.4, "shortest_and_mean_A": [2.93, 3.41]}, {"pair": "Hf–Rh", "per_nm2": 11.4, "shortest_and_mean_A": [3.0, 3.35]}], "Bader_charge_of_the_electrode's_nearer_half_e_per_nm2": 1.66, "outermost_non-metals'_mean_Bader_charges_e": {"O": -1.14}, "search": "PET-MAD relaxed 192 structures, and DFT tried 4. In J/m² over the chosen one they had 0.34, 0.00, 0.55, 0.71 in r²SCAN+rVV10, roughly, and -0.11, 0.00, 0.07, 0.08 on PET-MAD."}, "top": {"outermost_cations_to_the_electrode's_first_plane_A": 2.38, "that_plane's_buckling_A": 0.09, "outermost_non-metals'_heights_beyond_those_cations_A": {"O": [0.25, 0.29]}, "contacts_from_the_film_to_the_electrode": [{"pair": "O–Rh", "per_nm2": 7.6, "shortest_and_mean_A": [2.12, 2.12]}, {"pair": "Zr–Rh", "per_nm2": 15.1, "shortest_and_mean_A": [2.8, 3.04]}, {"pair": "Hf–Rh", "per_nm2": 15.1, "shortest_and_mean_A": [2.81, 3.06]}], "Bader_charge_of_the_electrode's_nearer_half_e_per_nm2": -1.99, "outermost_non-metals'_mean_Bader_charges_e": {"O": -1.2}, "search": "PET-MAD relaxed 192 structures, and DFT tried 4. In J/m² over the chosen one they had 0.00, 0.02, 0.21, 0.20 in r²SCAN+rVV10, roughly, and 0.00, 0.14, 0.24, 0.30 on PET-MAD."}}, "r²SCAN+rVV10_structure": {"formula": "O32Zr8Hf8Rh20", "cell_A": [[0.002, 5.035, 0.0], [-5.245, 0.0, 0.0], [-2.113, -0.216, 31.321]], "atoms_x_y_z_A": "Rh -2.20 4.12 -5.03; Rh -4.83 4.06 -4.99; Rh -0.80 1.56 -4.93; Rh -3.43 1.50 -4.89; Rh -2.05 2.56 -2.88; Rh -3.61 4.87 -2.83; Rh -4.71 2.33 -2.81; Rh -1.00 0.12 -2.80; O -1.47 3.78 -1.26; O -4.11 3.55 -1.23; Zr -2.64 2.53 0.00; Hf -0.02 4.77 0.00; O -1.74 0.80 0.63; O -4.37 1.46 0.65; O -3.71 3.88 1.23; O -1.06 3.43 1.23; Zr -2.28 4.86 2.51; Hf -4.90 2.48 2.51; O -3.14 1.54 3.16; O -0.51 0.78 3.18; O -3.85 3.87 3.75; O -1.21 3.46 3.75; Hf 0.00 4.82 5.03; Zr -2.62 2.50 5.05; O -1.77 0.75 5.66; O -4.40 1.51 5.69; O -3.70 3.87 6.29; O -1.06 3.45 6.29; Hf -4.90 2.51 7.56; Zr -2.28 4.84 7.57; O -3.12 1.55 8.18; O -0.50 0.78 8.21; O -3.84 3.88 8.81; O -1.19 3.46 8.81; Hf -5.24 4.83 10.08; Zr -2.62 2.50 10.09; O -1.79 0.74 10.69; O -4.41 1.54 10.71; O -3.71 3.89 11.34; O -1.06 3.45 11.34; Hf -4.89 2.51 12.60; Zr -2.27 4.85 12.61; O -3.08 1.60 13.15; O -0.45 0.74 13.17; O -3.82 3.90 13.88; O -1.17 3.44 13.88; Hf -0.02 4.84 15.09; Zr -2.63 2.49 15.11; O -1.86 0.67 15.52; O -4.49 1.63 15.55; O -3.78 3.95 16.43; O -1.13 3.43 16.44; Hf -4.89 2.48 17.52; Zr -2.28 4.87 17.56; O -3.02 1.69 17.79; O -0.43 0.68 17.83; Rh -3.03 1.36 19.88; Rh -0.43 1.08 19.91; Rh -4.27 3.80 19.92; Rh -1.62 3.63 19.98; Rh -2.97 4.67 22.04; Rh -4.33 2.13 22.04; Rh -1.69 1.98 22.07; Rh -0.34 4.60 22.09; Rh -3.01 3.02 24.19; Rh -4.29 0.52 24.19; Rh -0.39 2.96 24.21; Rh -1.67 0.43 24.22"}}, "notes_on_the_results": {"doubts": ["In this stack, the bottom electrode's planes 1, 2 and 3, counted from the film, rearranged, with atoms up to 0.6 Å (rms) from its crystal's sites.", "In this stack, the top electrode's planes 1, 2 and 3, counted from the film, rearranged, with atoms up to 0.6 Å (rms) from its crystal's sites."]}, "run_times": ["r²SCAN+rVV10 relaxation of the film's bulk crystal in VASP (12 atoms): 974 s on 32 vCPUs (AMD EPYC).", "r²SCAN+rVV10, PBEsol, LDA, RPBE, TASK band edges of the film's bulk crystal in VASP (12 atoms): 110 s on 32 vCPUs (AMD EPYC).", "HSE06 band edges of the film's bulk crystal in VASP (12 atoms): 2,856 s on 32 vCPUs (AMD EPYC).", "r²SCAN+rVV10 Berry phases and PBEsol optical permittivity of the film's bulk crystal in VASP (12 atoms): 1,084 s on 32 vCPUs (AMD EPYC).", "r²SCAN+rVV10 relaxation of an electrode's bulk crystal in VASP (4 atoms): 387 s on 16 vCPUs (AMD EPYC).", "search for an interface's structure with the learned potential PET-MAD, 2 runs (44 atoms): 221 to 223 s each on 32 vCPUs (Intel Xeon).", "first relaxation of a capacitor with the learned potential PET-MAD, 8 runs (56 to 68 atoms): 10 to 18 s each on 8 vCPUs (AMD EPYC, Intel Xeon).", "r²SCAN+rVV10 relaxation of a capacitor in VASP, with steps from PET-MAD, 8 runs (56 to 68 atoms): 729 to 1,991 s each on 32 vCPUs (AMD EPYC, Intel Xeon).", "r²SCAN+rVV10 single point of a capacitor in VASP, with Bader charges by critic2 (68 atoms): 568 s on 32 vCPUs (AMD EPYC).", "PBEsol, LDA, RPBE single points of a capacitor in VASP (68 atoms): 472 s on 32 vCPUs (AMD EPYC).", "PBEsol single point of a capacitor in VASP (68 atoms): 462 s on 32 vCPUs (AMD EPYC).", "r²SCAN+rVV10 single point of a capacitor with spin in VASP (68 atoms): 1,169 s on 32 vCPUs (AMD EPYC).", "TASK single point of a capacitor in VASP (68 atoms): 371 s on 32 vCPUs (Intel Xeon).", "r²SCAN+rVV10 band edges and Berry phase of a crystal that repeats the film's middle in VASP (12 atoms): 114 s on 32 vCPUs (Intel Xeon)."]}